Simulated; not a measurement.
{"formula": "Fe5O8", "space_group": "C2/m", "property": "infrared spectrum", "method": {"name": "r²SCAN+U (U = 2.5 eV on Fe), from the harmonic vibrations at Γ and the Born charges, with those charges from Berry phases, and with the electronic permittivity in HSE06", "program": "dft", "known_error": "In our tests of r²SCAN on 200 measured infrared and Raman lines of 41 crystals, half of the frequencies were within 1.6% and nine in ten within 7%, soft ones worst, but no intensity was compared with a measurement; none of those tests was on a magnet."}, "notes": ["In our tests HSE06's electronic permittivity was 5% below the measured one in MnO, and 7 to 25% below PBEsol+U's in four oxides.", "By symmetry, the optical modes are 10Ag + 8Bg, seen in Raman spectra alone; and 7Au + 11Bu, seen in infrared spectra alone.", "Only a few kinds of bond are examined in naming a mode's motion, so it may also stretch others.", "The lines are at their harmonic, transverse frequencies. Stability away from Γ wasn't calculated. Intensities are areas, averaged over directions and for a mole of the formula as it's written. A relative one has the largest as 100, and is null where symmetry forbids the line. Brackets give the direction of the field that is absorbed. Only the main shares of the kinetic energy are given.", "The remaining notes are on the crystal's structure and ground state.", "In our tests on oxides, the gap in r²SCAN with a U missed measured ones by 0.5 eV on average, and was about as often too wide as too narrow.", "r²SCAN+U can choose the wrong magnetic order, or give one to a crystal that really has none."], "caution": "The crystal's structure or ground state is in some doubt; see the notes after the results.", "structure": {"cell": {"a": 9.654, "b": 5.815, "c": 5.033, "beta": 96.66}, "sites": [["Fe", "2a", 0, 0, 0], ["Fe", "4h", 0, 0.2582, 0.5], ["Fe", "4i", 0.2924, 0, 0.9339], ["O", "4i", 0.0996, 0, 0.3271], ["O", "4i", 0.3918, 0, 0.6438], ["O", "8j", 0.1285, 0.2293, 0.8576]], "relaxed_in": "r²SCAN+U (U = 2.5 eV on Fe)", "starting_structure": "a guess, made by putting other elements into another crystal's structure, and relaxing or resizing it with learned potentials"}, "values": {"infrared_active_lines": 18, "strongest_line_cm-1": 365, "its_intensity_km_per_mol": 2918, "total_intensity_km_per_mol": 12384, "highest_polar_longitudinal_frequency_cm-1": 767, "lines": [{"frequency_cm-1": 119, "symmetry": "Bg", "relative_intensity": null, "raman_active": true, "kinetic_energy": "Fe 83%, O 17%"}, {"frequency_cm-1": 160, "symmetry": "Ag", "relative_intensity": null, "raman_active": true, "kinetic_energy": "Fe 70%, O 30%"}, {"frequency_cm-1": 172, "symmetry": "Au (∥ b)", "relative_intensity": 0, "raman_active": false, "kinetic_energy": "Fe 88%"}, {"frequency_cm-1": 175, "symmetry": "Bu (⊥ b)", "relative_intensity": 2, "raman_active": false, "kinetic_energy": "Fe 95%"}, {"frequency_cm-1": 203, "symmetry": "Bg", "relative_intensity": null, "raman_active": true, "kinetic_energy": "Fe 80%, O 20%"}, {"frequency_cm-1": 213, "symmetry": "Bg", "relative_intensity": null, "raman_active": true, "kinetic_energy": "Fe 51%, O 49%"}, {"frequency_cm-1": 220, "symmetry": "Bu (⊥ b)", "relative_intensity": 0, "raman_active": false, "kinetic_energy": "Fe 71%, O 29%"}, {"frequency_cm-1": 230, "symmetry": "Ag", "relative_intensity": null, "raman_active": true, "kinetic_energy": "Fe 79%, O 21%"}, {"frequency_cm-1": 241, "symmetry": "Au (∥ b)", "relative_intensity": 2, "raman_active": false, "kinetic_energy": "Fe 96%"}, {"frequency_cm-1": 257, "symmetry": "Bu (⊥ b)", "relative_intensity": 35, "raman_active": false, "kinetic_energy": "Fe 51%, O 49%"}, {"frequency_cm-1": 263, "symmetry": "Ag", "relative_intensity": null, "raman_active": true, "kinetic_energy": "O 55%, Fe 45%"}, {"frequency_cm-1": 283, "symmetry": "Bu (⊥ b)", "relative_intensity": 31, "raman_active": false, "kinetic_energy": "O 70%, Fe 30%"}, {"frequency_cm-1": 317, "symmetry": "Bg", "relative_intensity": null, "raman_active": true, "kinetic_energy": "O 72%, Fe 28%"}, {"frequency_cm-1": 334, "symmetry": "Bu (⊥ b)", "relative_intensity": 22, "raman_active": false, "kinetic_energy": "Fe 54%, O 46%"}, {"frequency_cm-1": 335, "symmetry": "Bg", "relative_intensity": null, "raman_active": true, "kinetic_energy": "O 52%, Fe 48%"}, {"frequency_cm-1": 339, "symmetry": "Au (∥ b)", "relative_intensity": 34, "raman_active": false, "kinetic_energy": "O 92%", "motion": "stretches Fe–O"}, {"frequency_cm-1": 356, "symmetry": "Bg", "relative_intensity": null, "raman_active": true, "kinetic_energy": "O 99%"}, {"frequency_cm-1": 365, "symmetry": "Au (∥ b)", "relative_intensity": 100, "raman_active": false, "kinetic_energy": "O 73%, Fe 27%", "motion": "stretches Fe–O"}, {"frequency_cm-1": 366, "symmetry": "Ag", "relative_intensity": null, "raman_active": true, "kinetic_energy": "Fe 51%, O 49%"}, {"frequency_cm-1": 376, "symmetry": "Bu (⊥ b)", "relative_intensity": 45, "raman_active": false, "kinetic_energy": "Fe 61%, O 39%"}, {"frequency_cm-1": 384, "symmetry": "Ag", "relative_intensity": null, "raman_active": true, "kinetic_energy": "O 85%"}, {"frequency_cm-1": 404, "symmetry": "Au (∥ b)", "relative_intensity": 0, "raman_active": false, "kinetic_energy": "O 99%"}, {"frequency_cm-1": 409, "symmetry": "Bu (⊥ b)", "relative_intensity": 22, "raman_active": false, "kinetic_energy": "O 69%, Fe 31%", "motion": "stretches Fe–O"}, {"frequency_cm-1": 440, "symmetry": "Ag", "relative_intensity": null, "raman_active": true, "kinetic_energy": "O 80%, Fe 20%"}, {"frequency_cm-1": 441, "symmetry": "Au (∥ b)", "relative_intensity": 4, "raman_active": false, "kinetic_energy": "O 91%", "motion": "stretches Fe–O"}, {"frequency_cm-1": 456, "symmetry": "Bg", "relative_intensity": null, "raman_active": true, "kinetic_energy": "O 93%", "motion": "stretches Fe–O"}, {"frequency_cm-1": 473, "symmetry": "Bu (⊥ b)", "relative_intensity": 20, "raman_active": false, "kinetic_energy": "O 77%, Fe 23%", "motion": "stretches Fe–O"}, {"frequency_cm-1": 499, "symmetry": "Ag", "relative_intensity": null, "raman_active": true, "kinetic_energy": "O 88%", "motion": "stretches Fe–O"}, {"frequency_cm-1": 540, "symmetry": "Au (∥ b)", "relative_intensity": 7, "raman_active": false, "kinetic_energy": "O 98%", "motion": "stretches Fe–O"}, {"frequency_cm-1": 548, "symmetry": "Bu (⊥ b)", "relative_intensity": 27, "raman_active": false, "kinetic_energy": "O 91%", "motion": "stretches Fe–O"}, {"frequency_cm-1": 550, "symmetry": "Bg", "relative_intensity": null, "raman_active": true, "kinetic_energy": "O 98%", "motion": "stretches Fe–O"}, {"frequency_cm-1": 590, "symmetry": "Ag", "relative_intensity": null, "raman_active": true, "kinetic_energy": "O 99%", "motion": "stretches Fe–O"}, {"frequency_cm-1": 620, "symmetry": "Ag", "relative_intensity": null, "raman_active": true, "kinetic_energy": "O 99%", "motion": "stretches Fe–O"}, {"frequency_cm-1": 651, "symmetry": "Bu (⊥ b)", "relative_intensity": 19, "raman_active": false, "kinetic_energy": "O 70%, Fe 30%", "motion": "stretches Fe–O"}, {"frequency_cm-1": 659, "symmetry": "Bu (⊥ b)", "relative_intensity": 54, "raman_active": false, "kinetic_energy": "O 92%", "motion": "stretches Fe–O"}, {"frequency_cm-1": 732, "symmetry": "Ag", "relative_intensity": null, "raman_active": true, "kinetic_energy": "O 94%", "motion": "stretches Fe–O"}]}, "ground_state": {"method": "r²SCAN+U", "program": "dft", "energy_above_hull_meV_per_atom": 83, "magnetic_order": "ferrimagnetic"}, "notes_on_the_results": {"notes": ["The Born charges, as means over directions and each element's atoms, are 3.69 for Fe and −2.31 for O. A line's dipole needn't follow from the mean Born charges, since their principal values run from 2.47 to 4.87 for Fe and from −3.49 to −1.14 for O.", "The remaining notes are on the crystal's structure and ground state.", "The crystal's relaxation moved far from the starting structure.", "Another structure of this formula, one from the Materials Project in space group P4_332, lies 8 meV per atom below the crystal."]}, "run_times": {"this_property": ["r²SCAN+U finite-difference Γ-point phonons with their ground state (13 atoms, 288 k-points, spin-polarised): 12 min on 16 vCPUs (AMD EPYC).", "r²SCAN+U single point with Berry-phase polarisation, 24 runs (13 atoms, 392 k-points, spin-polarised): 59 s to 2.6 min each on 16 vCPUs (AMD EPYC), summing to 48 min.", "HSE06 single point (13 atoms, 64 k-points, spin-polarised): 2.8 min on 16 vCPUs (AMD EPYC).", "HSE06 DFPT permittivity and Born charges with their ground state (13 atoms, 64 k-points, spin-polarised): 26 min on 32 vCPUs (AMD EPYC).", "Together these used 31 vCPU-hours."]}}